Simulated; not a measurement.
{"formula": "ZrTi2N", "space_group": "Cmmm", "property": "vacancy", "of": {"defect": "N vacancy", "charge": 0}, "method": {"name": "r²SCAN supercell, relaxed in a fixed cell", "program": "dft", "known_error": "In 25 pure metals the vacancy's energy was 0.3 eV from the measured one on average and up to 1.1 eV off; no alloy or metallic compound was checked, and of magnetic compounds only two oxides, whose O vacancies were 0.3 and 0.9 eV too high."}, "notes": ["It is in a supercell of 48 atoms that repeats every 9.3 Å.", "In the compound the chemical potential of N is at most its element's, and wherever it is lower, the vacancy costs less by as much."], "structure": {"cell": {"a": 4.665, "b": 8.489, "c": 3.058}, "sites": [["Zr", "2a", 0, 0, 0], ["Ti", "4j", 0, 0.3394, 0.5], ["N", "2b", 0.5, 0, 0]], "relaxed_in": "r²SCAN", "starting_structure": "a calculated one, made by putting other elements into a structure from the Materials Project or the Crystallography Open Database and relaxing it with the learned potential PET-OMat"}, "values": {"formation_energy_with_its_atom_put_in_its_element_eV": 4.66, "the_same_with_no_atom_moved_eV": 4.7, "element_as": "N₂ molecules", "change_of_net_moment_muB": 0.0}, "ground_state": {"method": "r²SCAN", "program": "dft", "energy_above_hull_meV_per_atom": 0, "magnetic_order": "none"}, "notes_on_the_results": {"notes": ["Relaxing moves the nearest atoms: 4 Ti by 0.02 Å outwards; 2 Zr by 0.03 Å outwards.", "A learned potential (PET-OMat) gave DFT its first guess, and found no other low minimum by pushing the atoms around this vacancy."]}, "run_times": {"this_property": ["The learned potential PET-OMat, relaxations of a supercell with a vacancy (47 atoms, 1 defect position): 31 s on 16 vCPUs (AMD EPYC).", "r²SCAN relaxation in a fixed cell, 2 runs (3×3×3 k-mesh, 4 steps): 20 s (47 atoms) and 26 s (48 atoms) on 16 vCPUs (AMD EPYC).", "r²SCAN single point, 4 runs (47 atoms): from 11 s (3×3×3 k-mesh) to 63 s (240 k-points) on 16 vCPUs (AMD EPYC), summing to 2.5 min.", "r²SCAN single point, 2 runs (4 atoms): 6 s (324 k-points) and 15 s (2,880 k-points) on 4 vCPUs (AMD EPYC).", "Together these used 61 vCPU-minutes.", "Its runs, timed or not, include those on the perfect crystal, but not any shared ones behind its element's energy."]}}